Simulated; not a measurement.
{"formula": "KInGa2Br8", "space_group": "P-3", "property": "effective masses", "method": {"name": "r²SCAN+rVV10 without spin–orbit coupling or phonons, as the bare bands' conductivity masses, averaged over each edge's carriers at 300 K", "program": "The DFT code and BoltzTraP2 26.3.1", "known_error": "In our tests against HSE06 with spin–orbit coupling, r²SCAN's mean masses were 8% off for the electrons of 12 semiconductors and 13% off for the holes of nine, which were mostly too light."}, "notes": ["A carrier's mass is the harmonic mean over directions.", "The distance to the next band is the least at one k-point, among the states within 0.1 eV of the edge.", "Spin–orbit coupling on its heavy atoms can change the masses markedly.", "The remaining notes are on the crystal's structure and ground state.", "The gap of a halide in r²SCAN+rVV10 is typically 25 to 35% too narrow, by our tests."], "structure": {"cell": {"a": 6.712, "c": 10.797}, "sites": [["K", "1a", 0, 0, 0], ["In", "1b", 0, 0, 0.5], ["Ga", "2d", "1/3", "2/3", 0.217], ["Br", "2d", "1/3", "2/3", 0.0013], ["Br", "6g", -0.0012, 0.3397, 0.2852]], "relaxed_in": "r²SCAN+rVV10", "starting_structure": "a calculated one from the Alexandria database"}, "values": {"electron_mass_mₑ": 0.48, "electron_masses_by_direction_mₑ": {"in the ab plane": 0.49, "along c": 0.45}, "electron_density_of_states_mass_mₑ": 0.45, "effective_density_of_conduction_states_at_300_K_per_cm3": 7.6e+18, "conduction_bottom_at": "A", "distance_to_the_next_conduction_band_eV": 0.69, "hole_mass_mₑ": 1.7, "hole_masses_by_direction_mₑ": {"in the ab plane": 7.0, "along c": 0.66}, "hole_density_of_states_mass_mₑ": 3.8, "effective_density_of_valence_states_at_300_K_per_cm3": 1.9e+20, "valence_top_at": "A", "distance_to_the_next_valence_band_eV": 0.91}, "ground_state": {"method": "r²SCAN+rVV10", "program": "dft", "energy_above_hull_meV_per_atom": 38, "magnetic_order": "none"}, "run_times": {"this_property": ["r²SCAN+rVV10 single point with band energies, 5 runs (12 atoms, 24 k-points): from 7 s (bands at 164 k-points) to 29 s (bands at 199 k-points) on 16 vCPUs, summing to 86 s.", "BoltzTraP2, band interpolation and Boltzmann transport (12 atoms, 3 bands, 361 irreducible k-points): 4 s on 4 vCPUs (AMD EPYC).", "Together these used 23 vCPU-minutes."]}}